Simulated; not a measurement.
{"formula": "C11H11F3O4", "space_group": "C2", "property": "effective masses", "method": {"name": "r²SCAN+rVV10 without spin–orbit coupling or phonons, as the bare bands' conductivity masses, averaged over each edge's carriers at 300 K", "program": "The DFT code and BoltzTraP2 26.3.1"}, "notes": ["A carrier's mass is the harmonic mean over directions.", "The distance to the next band is the least at one k-point, among the states within 0.1 eV of the edge.", "Values are capped at 50 mₑ. A heavier mass is only rough, and the interpolation's noise can make it far too light.", "Coordinates of k are in the reciprocal axes of the conventional cell.", "The remaining notes are on the crystal's structure and ground state.", "In a crystal of molecules, the gap in r²SCAN+rVV10 was typically 35 to 45% narrower than by G₀W₀ in our tests."], "structure": {"cell": {"a": 13.151, "b": 4.75, "c": 16.198, "beta": 98.05}, "sites": [["C", "4c", 0.0359, 0, 0.3907], ["C", "4c", 0.054, 0.8067, 0.3305], ["C", "4c", 0.1163, 0.2333, 0.8325], ["C", "4c", 0.1174, 0.1668, 0.4244], ["C", "4c", 0.1409, 0.7443, 0.1471], ["C", "4c", 0.1485, 0.7718, 0.3029], ["C", "4c", 0.1603, 0.5827, 0.2304], ["C", "4c", 0.1999, 0.0117, 0.844], ["C", "4c", 0.207, 0.5814, 0.0928], ["C", "4c", 0.2132, 0.138, 0.3986], ["C", "4c", 0.2292, 0.9419, 0.339], ["H", "4c", 0.0077, 0.5785, 0.1033], ["H", "4c", 0.0391, 0.0194, 0.5897], ["H", "4c", 0.0216, 0.0922, 0.906], ["H", "4c", 0.0614, 0.1769, 0.7779], ["H", "4c", 0.1071, 0.4037, 0.2287], ["H", "4c", 0.1264, 0.3386, 0.007], ["H", "4c", 0.1484, 0.4383, 0.8204], ["H", "4c", 0.1668, 0.8116, 0.8606], ["H", "4c", 0.1704, 0.9583, 0.1562], ["H", "4c", 0.1952, 0.4238, 0.6796], ["H", "4c", 0.2263, 0.7071, 0.0406], ["O", "4c", 0.0369, 0.7683, 0.1131], ["O", "4c", 0.0647, 0.2616, 0.9042], ["O", "4c", 0.1578, 0.3258, 0.0651], ["O", "4c", 0.2369, -0.0199, 0.7648], ["F", "4c", 0.0259, 0.6452, 0.7033], ["F", "4c", 0.1054, 0.3564, 0.4833], ["F", "4c", 0.2103, 0.8062, 0.5678]], "relaxed_in": "r²SCAN+rVV10", "starting_structure": "a measured one from the Crystallography Open Database"}, "values": {"electron_mass_mₑ": 3.7, "electron_masses_by_direction_mₑ": {"along b": 1.6, "along a": 4.9, "normal to the ab plane": "over 50"}, "electron_density_of_states_mass_mₑ": 5.1, "effective_density_of_conduction_states_at_300_K_per_cm3": 2.9e+20, "conduction_bottom_at": "zone-boundary point k = (0.5, 0.5, 0)", "distance_to_the_next_conduction_band_eV": 0.1, "hole_mass_mₑ": 8.1, "hole_masses_by_direction_mₑ": {"along b": 2.8, "at 11° from the normal to the ab plane": "over 50", "at 11° from a": "over 50"}, "hole_density_of_states_mass_mₑ": 12, "effective_density_of_valence_states_at_300_K_per_cm3": 1.1e+21, "valence_top_at": "near k = (0, 0.54, 0)", "distance_to_the_next_valence_band_eV": 0.01}, "ground_state": {"method": "r²SCAN+rVV10", "program": "dft", "energy_above_hull_meV_per_atom": 300, "magnetic_order": "none"}, "notes_on_the_results": {"notes": ["Electrons, whose edge lies at the zone-boundary point k = (0.5, 0.5, 0): 1.65 mₑ along b, 4.91 along a and 41000 normal to the ab plane, with a harmonic mean of 3.70. Their density-of-states mass, with all bands and valleys, is 5.07 mₑ. At the edge's own wavevector, the next band lies 0.21 eV higher. Among the states within 0.1 eV of the edge, that vertical distance falls to about 0.10 eV.", "The valence band comes within 0.02 eV of its top at the zone-boundary point k = (0.5, 0.5, 0) too.", "Holes, whose edge lies at a point near k = (0, 0.54, 0): 2.78 mₑ along b, 97 at 11° from the normal to the ab plane and 1300 at 11° from a, with a harmonic mean of 8.10. Their band comes within 0.02 eV of that edge at the zone-boundary point k = (0.5, 0.5, 0), where the gap counts as direct. Their density-of-states mass, with all bands and valleys, is 12.3 mₑ. At the edge's own wavevector, the next band lies 0.03 eV lower. Among the states within 0.1 eV of the edge, that vertical distance falls to about 0.01 eV.", "The remaining notes are on the crystal's structure and ground state.", "Its volume ends 6% smaller than in the measured structure from which it began. The calculation leaves out thermal and zero-point expansion."], "on_the_method": {"known_error": "We have no test on crystals of molecules or on bands as narrow as its electrons' and holes', whose masses depend strongly on the functional, and whose real carriers often hop as small polarons."}}, "run_times": {"this_property": ["r²SCAN+rVV10 single point with band energies, 5 runs (58 atoms, 25 k-points): from 8 s (bands at 1 k-point) to 2.5 min (bands at 320 k-points) on 16 vCPUs (Intel Xeon), summing to 6.9 min.", "BoltzTraP2, band interpolation and Boltzmann transport (58 atoms, 4 bands, 114 irreducible k-points): 3 s on 4 vCPUs (AMD EPYC).", "Together these used 1.8 vCPU-hours."]}}